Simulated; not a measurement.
{"material": "amorphous SiO₂/largely crystalline HfO₂ with an oxide layer of 75% Sc and 25% Be", "family": "dipole layers between amorphous silica and largely crystalline hafnia", "design": {"dopant": "Be", "codopant": "Sc", "share": 75}, "added_cations_1e14_per_cm2": {"Be": 1.81, "Sc": 5.44}, "method": "Learned potentials made this structure. NEP89 quenched the two films, and PET-MAD relaxed them, and then, with every mass set to 25 u, melted the middle of the stack at 5000 K, held it at 3200 K for 4.5 ps, cooled it to 1400 K in 9 ps and then to 100 K, and relaxed it. r²SCAN at 500 eV (PAW, Γ point, dipole correction) then relaxed it for up to 12 steps, towards 0.12 eV/Å. Atoms tagged 0 stayed where the potentials put them, and those tagged 2 moved as one body. The undoped stacks' and crystalline oxides' values were calculated beforehand in the DFT code, with the same PAW files. A threshold shift is the vacuum step of a blank, which is the same stack with a layer of HfO₂, less this stack's.", "check_against_measurements": "This method missed its check: for six elements, differences between mean shifts were 0.32 V off, where 0.25 was allowed and predicting no change gives 0.44. That supports a large change's direction, and not its size. The other quantities are unchecked. No measured shift was compared for Be. Measured with Sc alone, in other stacks: −0.05 V for a whole film of its oxide, with fixed charge taken out (Adachi et al., ECS Transactions 11(4), 157, 2007).", "limits": "There is no silicon channel, gate metal or fixed charge, and the layer was put at the interface by hand. The potentials have no explicit long-range electrostatics. PET-MAD's energies favour large dipoles more than r²SCAN's do, so it probably exaggerates differences between layers. The slab's free faces can set its gap. The melt's height is fixed by an assumed volume for each oxide, which the added thickness mostly repeats.", "note": "This is one small glass. Its step scatters from glass to glass by 0.6 to 1.2 V, depending on the layer, so only the mean of many is a prediction. A state's shares are as the DFT code divides it among the atoms, and another division would give other shares.", "zero_of_the_shifts": "The blank only adds HfO₂ to HfO₂, which should shift nothing, yet its vacuum step lies 0.26 ± 0.05 V from that of the stack with no layer, for an unknown cause. So the zero of these shifts is unsure by about that much, and those from the blank were mostly more negative than the measured ones. This layer's mean shift is negative from the blank and positive from the stack with no layer, so the calculation doesn't show which way it moves a threshold.", "threshold_shift_of_all_cells_V": {"mean": -0.103, "standard_error": 0.061, "cells": 128, "mean_from_the_stack_with_no_layer": 0.162}, "r2SCAN": {"vacuum_step_hafnia_less_silica_eV": -1.105, "slab_gap_eV": 4.09, "highest_filled_state_shares": {"O": 0.95, "Si": 0.01, "Hf": 0.02, "Be": 0.0, "Sc": 0.01}, "lowest_empty_state_shares": {"O": 0.4, "Si": 0.0, "Hf": 0.6, "Be": 0.0, "Sc": 0.0}, "threshold_shift_V": -0.801, "largest_force_left_eV_per_angstrom": 0.368, "dopants": {"Be": {"effective_coordination_number": 3.31, "oxygen_bond_angstrom": 1.573, "share_of_its_oxygens_on_Si": 0.57, "share_of_its_oxygens_on_Hf": 0.29}, "Sc": {"effective_coordination_number": 5.1, "oxygen_bond_angstrom": 2.094, "share_of_its_oxygens_on_Si": 0.32, "share_of_its_oxygens_on_Hf": 0.76}}, "Si_O_Si_bridges": 41, "oxygens_on_one_Si": 15, "O_O_bonds": 0}, "structure_from_the_learned_potentials": {"cell_angstrom": [10.5, 10.5, 29.0], "elements": "O O O O O Si O Si O O O O Si O Si O Si O Si O O O O Si O Si Si Si O Si O O O Si O Si Si O Si Si O O Si O O Si O Si O O O O O O O Si Si O O O O Si O O O O O O Si O O Si O Hf O O O O Hf Hf O O Hf O O Hf O O Hf O Hf O O O O O Hf O Hf O O O O O O O Hf O O O Hf Hf Hf O O Hf O Hf Hf O O O Hf Hf Hf O O O O O O Hf Hf Hf O O Hf O O O O O O Hf O Be Sc O O O Sc Sc O Be Sc Sc O O O Sc O O O", "tags": "0001011101010110011000000001011011100000001011011100110001011111101111011222212112112211212122221211222212212112211212122211112221121112111112121111111111111111111", "positions_angstrom": [[1.98, 3.914, 8.229], [7.871, 2.614, 8.347], [5.545, 5.747, 6.851], [5.293, 8.296, 10.65], [4.013, 0.08, 6.271], [0.409, 0.376, 12.327], [2.72, 7.474, 12.48], [10.047, 4.765, 11.643], [9.98, 6.447, 5.469], [4.24, 6.001, 14.295], [4.756, 4.007, 8.618], [5.064, 0.635, 10.642], [0.583, 4.335, 8.958], [6.821, 5.746, 13.021], [5.602, 9.745, 9.986], [0.914, 9.46, 9.208], [7.845, 2.907, 6.732], [8.818, 3.885, 10.949], [2.002, 10.485, 9.853], [8.814, 4.104, 6.21], [8.344, 1.584, 5.896], [6.611, 7.559, 8.528], [1.002, 4.284, 5.815], [5.262, 9.753, 6.887], [1.362, 9.98, 6.694], [8.335, 0.04, 6.419], [10.143, 5.045, 6.309], [8.083, 0.309, 11.331], [5.351, 8.254, 6.263], [5.174, 6.33, 18.463], [5.352, 1.338, 15.938], [2.798, 0.661, 8.522], [7.613, 6.912, 10.771], [7.938, 6.766, 12.342], [0.606, 1.495, 13.457], [9.176, 7.733, 6.107], [5.084, 4.227, 7.049], [10.095, 8.07, 7.404], [2.203, 3.553, 6.641], [0.196, 9.522, 7.76], [6.27, 3.27, 6.481], [4.989, 9.603, 8.474], [5.679, 1.792, 11.595], [9.394, 0.018, 7.674], [8.772, 1.351, 10.367], [4.966, 4.185, 10.184], [2.123, 1.965, 6.336], [2.659, 9.071, 12.418], [7.956, 8.171, 13.028], [5.407, 5.728, 10.278], [6.756, 10.362, 6.758], [8.835, 9.25, 5.49], [1.104, 9.484, 12.769], [7.339, 10.114, 17.783], [10.26, 2.956, 9.131], [2.582, 0.539, 6.923], [6.294, 7.138, 6.98], [2.933, 9.625, 10.876], [7.734, 7.048, 6.3], [3.82, 5.598, 19.229], [6.106, 3.081, 10.689], [5.9, 5.703, 14.35], [7.047, 1.169, 12.314], [0.414, 4.259, 12.941], [1.098, 0.89, 10.911], [10.331, 5.324, 7.912], [3.693, 3.87, 11.076], [0.622, 5.035, 10.426], [8.789, 2.781, 9.702], [7.228, 9.862, 10.341], [3.7, 4.014, 6.232], [6.207, 7.088, 10.044], [5.345, 10.15, 19.461], [1.787, 7.324, 22.003], [5.284, 0.641, 23.531], [0.036, 0.954, 21.705], [5.284, 3.448, 23.469], [4.785, 2.183, 12.859], [8.788, 2.074, 21.998], [5.358, 1.261, 18.084], [8.55, 1.667, 15.721], [1.784, 0.641, 23.526], [3.412, 3.671, 19.412], [0.452, 7.507, 17.662], [5.288, 8.701, 23.477], [5.288, 7.325, 22.008], [4.9, 9.25, 15.931], [1.818, 7.486, 19.913], [3.538, 9.99, 23.102], [1.96, 4.672, 15.657], [0.038, 9.992, 23.101], [5.221, 2.451, 19.828], [3.536, 0.956, 21.711], [8.787, 5.889, 23.528], [5.282, 5.888, 23.531], [7.041, 8.733, 21.526], [0.549, 8.62, 16.05], [0.036, 6.208, 21.709], [8.757, 1.174, 17.562], [2.957, 3.912, 13.559], [1.785, 5.888, 23.524], [3.536, 6.208, 21.708], [1.783, 3.448, 23.464], [7.036, 6.209, 21.716], [4.075, 3.046, 17.624], [3.53, 3.478, 21.514], [0.034, 4.737, 23.093], [3.44, 7.932, 17.83], [0.036, 8.728, 21.523], [2.03, 7.477, 15.229], [1.316, 3.131, 14.359], [3.533, 4.738, 23.095], [5.285, 2.074, 22.002], [8.991, 4.667, 19.165], [1.572, 4.569, 18.854], [7.038, 9.991, 23.107], [5.211, 7.521, 19.869], [1.785, 2.073, 21.995], [6.902, 8.727, 19.324], [1.79, 8.699, 23.472], [8.785, 3.45, 23.467], [0.032, 3.479, 21.51], [3.637, 0.233, 15.363], [3.922, 3.977, 15.791], [1.503, 0.778, 18.023], [1.743, 10.265, 16.148], [7.035, 3.482, 21.516], [7.037, 0.959, 21.717], [8.788, 8.7, 23.48], [7.093, 2.378, 17.916], [9.312, 10.374, 12.303], [7.035, 4.739, 23.1], [7.297, 3.686, 19.433], [3.545, 9.119, 19.406], [4.438, 5.76, 16.952], [8.791, 0.642, 23.528], [10.495, 3.461, 19.38], [1.866, 2.205, 19.756], [6.236, 5.172, 18.868], [8.711, 7.971, 19.795], [8.858, 2.096, 19.818], [3.545, 8.732, 21.521], [1.714, 9.997, 19.51], [8.788, 7.327, 22.008], [6.272, 7.543, 17.791], [8.436, 9.176, 14.019], [6.878, 8.724, 16.039], [2.812, 2.141, 15.4], [0.076, 2.259, 17.707], [6.276, 6.987, 15.259], [4.096, 7.452, 15.861], [6.919, 1.461, 14.651], [3.517, 0.365, 17.855], [3.789, 3.298, 12.454], [0.1, 8.612, 19.384], [2.095, 6.408, 18.251], [9.267, 8.709, 15.283], [7.242, 10.075, 14.584], [10.228, 10.14, 17.854], [2.317, 6.048, 13.712], [3.511, 9.895, 13.558], [9.407, 6.081, 12.315], [5.811, 4.179, 14.95]]}, "structure_after_r2SCAN": {"cell_angstrom": [10.5, 10.5, 29.0], "elements": "O O O O O Si O Si O O O O Si O Si O Si O Si O O O O Si O Si Si Si O Si O O O Si O Si Si O Si Si O O Si O O Si O Si O O O O O O O Si Si O O O O Si O O O O O O Si O O Si O Hf O O O O Hf Hf O O Hf O O Hf O O Hf O Hf O O O O O Hf O Hf O O O O O O O Hf O O O Hf Hf Hf O O Hf O Hf Hf O O O Hf Hf Hf O O O O O O Hf Hf Hf O O Hf O O O O O O Hf O Be Sc O O O Sc Sc O Be Sc Sc O O O Sc O O O", "tags": "0001011101010110011000000001011011100000001011011100110001011111101111011222212112112211212122221211222212212112211212122211112221121112111112121111111111111111111", "positions_angstrom": [[1.98, 3.914, 8.229], [7.871, 2.614, 8.347], [5.545, 5.747, 6.851], [5.388, 8.277, 10.684], [4.013, 0.08, 6.271], [0.489, 0.2, 12.277], [2.616, 7.162, 11.756], [10.085, 4.642, 11.69], [9.98, 6.447, 5.469], [4.404, 5.594, 13.483], [4.756, 4.007, 8.618], [5.111, 0.615, 10.475], [0.583, 4.335, 8.958], [7.102, 5.401, 12.615], [5.647, 9.696, 9.944], [0.914, 9.46, 9.208], [7.845, 2.907, 6.732], [8.818, 3.84, 10.957], [2.031, 10.462, 9.802], [8.814, 4.104, 6.21], [8.344, 1.584, 5.896], [6.611, 7.559, 8.528], [1.002, 4.284, 5.815], [5.262, 9.753, 6.887], [1.362, 9.98, 6.694], [8.335, 0.04, 6.419], [10.143, 5.045, 6.309], [8.1, 0.295, 11.252], [5.351, 8.254, 6.263], [5.359, 5.993, 17.689], [5.358, 1.223, 15.329], [2.798, 0.661, 8.522], [7.755, 6.899, 10.621], [8.072, 6.662, 12.189], [0.66, 1.243, 13.454], [9.176, 7.733, 6.107], [5.084, 4.227, 7.049], [10.095, 8.07, 7.404], [2.203, 3.553, 6.641], [0.196, 9.522, 7.76], [6.27, 3.27, 6.481], [4.989, 9.603, 8.474], [5.606, 1.731, 11.502], [9.394, 0.018, 7.674], [8.866, 1.321, 10.343], [4.87, 4.242, 10.204], [2.123, 1.965, 6.336], [2.679, 8.718, 12.044], [7.841, 8.026, 12.978], [5.423, 5.746, 10.275], [6.756, 10.362, 6.758], [8.835, 9.25, 5.49], [1.168, 9.24, 12.553], [7.498, 9.876, 17.171], [10.26, 2.956, 9.131], [2.582, 0.539, 6.923], [6.294, 7.138, 6.98], [3.021, 9.544, 10.669], [7.734, 7.048, 6.3], [3.99, 5.245, 18.403], [5.951, 3.118, 10.744], [6.008, 5.299, 13.794], [7.041, 1.209, 12.171], [0.385, 4.057, 12.981], [1.174, 0.835, 10.912], [10.331, 5.324, 7.912], [3.58, 4.046, 11.17], [0.679, 4.93, 10.472], [8.802, 2.763, 9.694], [7.279, 9.841, 10.26], [3.7, 4.014, 6.232], [6.276, 7.072, 10.038], [5.505, 9.707, 18.84], [1.993, 6.92, 21.27], [5.491, 0.238, 22.797], [0.243, 0.551, 20.971], [5.49, 3.045, 22.735], [4.488, 1.87, 12.634], [8.994, 1.67, 21.265], [5.59, 0.812, 17.523], [8.942, 1.785, 15.165], [1.991, 0.238, 22.792], [3.542, 3.371, 18.783], [0.672, 7.185, 16.913], [5.495, 8.298, 22.744], [5.494, 6.922, 21.274], [5.147, 8.942, 15.328], [2.059, 7.173, 19.169], [3.744, 9.586, 22.369], [2.148, 4.229, 15.879], [0.245, 9.588, 22.367], [5.496, 2.041, 19.18], [3.743, 0.552, 20.977], [8.994, 5.485, 22.795], [5.488, 5.484, 22.797], [7.247, 8.33, 20.792], [0.808, 8.144, 15.224], [0.243, 5.804, 20.975], [8.991, 0.892, 16.932], [2.781, 3.468, 13.59], [1.992, 5.484, 22.79], [3.743, 5.805, 20.975], [1.989, 3.045, 22.73], [7.242, 5.806, 20.982], [4.301, 2.632, 17.133], [3.736, 3.074, 20.78], [0.24, 4.334, 22.36], [3.65, 7.463, 17.042], [0.243, 8.325, 20.789], [2.147, 6.827, 14.447], [1.11, 2.814, 14.662], [3.739, 4.334, 22.361], [5.492, 1.67, 21.268], [9.148, 4.285, 18.412], [1.721, 4.382, 18.592], [7.244, 9.588, 22.373], [5.423, 7.098, 19.13], [1.992, 1.67, 21.261], [7.112, 8.352, 18.602], [1.996, 8.296, 22.739], [8.992, 3.046, 22.734], [0.238, 3.076, 20.776], [3.858, -0.101, 14.864], [4.098, 3.503, 15.366], [1.761, 0.504, 17.229], [2.011, 9.672, 15.534], [7.241, 3.079, 20.782], [7.243, 0.555, 20.984], [8.995, 8.297, 22.747], [7.225, 2.049, 17.147], [9.326, 10.216, 12.205], [7.241, 4.335, 22.366], [7.441, 3.328, 18.684], [3.678, 8.652, 18.66], [4.699, 5.366, 16.154], [8.998, 0.239, 22.794], [10.702, 3.159, 18.653], [2.034, 1.856, 18.989], [6.396, 4.806, 18.136], [8.937, 7.637, 19.056], [9.09, 1.706, 18.996], [3.752, 8.328, 20.787], [1.963, 9.671, 18.74], [8.994, 6.924, 21.275], [6.52, 7.188, 17.07], [8.642, 9.25, 13.569], [7.092, 8.402, 15.269], [2.64, 1.636, 15.35], [0.378, 2.12, 16.836], [6.294, 6.647, 14.636], [4.259, 7.128, 15.062], [7.146, 1.579, 14.398], [3.782, -0.072, 17.129], [3.537, 3.033, 12.352], [0.353, 8.3, 18.645], [2.252, 5.902, 17.378], [9.478, 8.607, 14.747], [7.499, 10.151, 14.272], [10.434, 9.984, 17.25], [2.479, 5.57, 12.831], [3.662, 9.245, 13.208], [9.592, 6.092, 12.23], [5.994, 3.758, 14.364]]}, "run_times": ["melt and quench of 2 cells with the learned potential PET-MAD, 64 runs (163 atoms): 2,626 to 5,977 s each on 4 vCPUs (AMD EPYC, Intel Xeon).", "r²SCAN relaxation, 128 runs (163 atoms): 97 to 1,027 s each on 16 vCPUs (AMD EPYC, Intel Xeon).", "HSE06 single point, 4 runs (163 atoms): 608 to 987 s each on 16 vCPUs (AMD EPYC, Intel Xeon)."]}